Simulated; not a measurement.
{"formula": "Ga2CrS4", "space_group": "P-1", "property": "effective masses", "method": {"name": "r²SCAN+rVV10 without spin–orbit coupling or phonons, as the bare bands' conductivity masses, averaged over each edge's carriers at 300 K", "program": "The DFT code and BoltzTraP2 26.3.1"}, "notes": ["A carrier's mass is the harmonic mean over directions.", "The distance to the next band is the least at one k-point, among the states within 0.1 eV of the edge.", "The moments are held in their order, which a real crystal may have lost at 300 K. Another order, even of nearly the same energy, can halve or double a heavy mass.", "The remaining notes are on the crystal's structure and ground state.", "The crystal's structure is within 0.1 Å of space group C2/m.", "r²SCAN+rVV10 can choose the wrong magnetic order, or give one to a crystal that really has none."], "caution": "Some of these results are doubtful; see the notes after them.", "values": {"electron_mass_mₑ": 0.39, "electron_masses_by_direction_mₑ": {"at 26° from the normal to the ac plane": 0.24, "at 23° from a": 0.43, "at 7° from the normal to the ab plane": 0.89}, "electron_mass_within_layers_mₑ": 0.31, "electron_density_of_states_mass_mₑ": 0.58, "effective_density_of_conduction_states_at_300_K_per_cm3": 1.1e+19, "distance_to_the_next_conduction_band_of_its_spin_eV": 0.17, "hole_mass_mₑ": 3.3, "hole_masses_by_direction_mₑ": {"at 22° from the normal to the bc plane": 1.6, "at 25° from b": 5.8, "at 17° from the normal to the ab plane": 8.5}, "hole_mass_within_layers_mₑ": 2.6, "hole_density_of_states_mass_mₑ": 5.1, "effective_density_of_valence_states_at_300_K_per_cm3": 2.9e+20, "distance_to_the_next_valence_band_of_its_spin_eV": 1.23}, "structure": {"cell": {"a": 3.61, "b": 3.656, "c": 12.233, "alpha": 93.98, "beta": 90.05, "gamma": 119.01}, "sites": [["Ga", "2i", 0.3655, 0.73, 0.7122], ["Cr", "1a", 0, 0, 0], ["S", "2i", 0.3135, 0.6326, 0.3703], ["S", "2i", 0.3378, 0.6689, 0.8912]], "relaxed_in": "r²SCAN+rVV10", "starting_structure": "a calculated one from the Materials Project"}, "ground_state": {"method": "r²SCAN+rVV10", "program": "dft", "energy_above_hull_meV_per_atom": 62, "magnetic_order": "antiferromagnetic", "kind_of_order_is_decided_in_this_method": false}, "notes_on_the_results": {"notes": ["The gap of these bands, 0.15 eV, is well under HSE06's, 0.88, but HSE06 can overstate the gaps of such compounds, so either may be the nearer.", "The real crystal may be a metal, without these band edges.", "The magnetic cell is twice as large as the crystal's primitive cell. That folds the bands, so the next band can be the same one, brought from another wavevector.", "The remaining notes are on the crystal's structure and ground state.", "The crystal's relaxation began in space group P-3m1 with 7 atoms in the primitive cell, and didn't keep that symmetry.", "Learned potentials relaxed some other structures of this formula and put them higher, and DFT didn't calculate them, so one may still be lower.", "The magnetic order is undecided, since the states that were compared may fill their orbitals differently.", "Calculated moments can open a gap as narrow as this crystal's in one that is really a metal, as r²SCAN's do in TaSe₂, though a real gap may also be wider."], "on_the_method": {"known_error": "We have no test on magnets or on bands as narrow as its holes', whose masses depend strongly on the functional, and whose real carriers often hop as small polarons."}}, "run_times": {"this_property": ["r²SCAN+rVV10 single point with band energies, 6 runs (14 atoms, 150 k-points, spin-polarised): from 15 s (bands at 2 k-points) to 61 s (bands at 320 k-points) on 16 vCPUs (AMD EPYC), summing to 3.7 min.", "BoltzTraP2, band interpolation and Boltzmann transport (14 atoms, 8 bands, 605 irreducible k-points): 10 s on 4 vCPUs (AMD EPYC).", "Together these used 59 vCPU-minutes."]}}